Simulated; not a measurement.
{"material": "amorphous SiO₂/largely crystalline HfO₂ with an oxide layer of 75% Ti and 25% Sn", "family": "dipole layers between amorphous silica and largely crystalline hafnia", "design": {"dopant": "Sn", "codopant": "Ti", "share": 75}, "added_cations_1e14_per_cm2": {"Sn": 1.81, "Ti": 5.44}, "method": "Learned potentials made this structure. NEP89 quenched the two films, and PET-MAD relaxed them, and then, with every mass set to 25 u, melted the middle of the stack at 5000 K, held it at 3200 K for 4.5 ps, cooled it to 1400 K in 9 ps and then to 100 K, and relaxed it. r²SCAN at 500 eV (PAW, Γ point, dipole correction) then relaxed it for up to 12 steps, towards 0.12 eV/Å. Atoms tagged 0 stayed where the potentials put them, and those tagged 2 moved as one body. The undoped stacks' and crystalline oxides' values were calculated beforehand in the DFT code, with the same PAW files. A threshold shift is the vacuum step of a blank, which is the same stack with a layer of HfO₂, less this stack's.", "check_against_measurements": "This method missed its check: for six elements, differences between mean shifts were 0.32 V off, where 0.25 was allowed and predicting no change gives 0.44. That supports a large change's direction, and not its size. The other quantities are unchecked. No measured shift was compared for Sn. Measured with Ti alone, in other stacks: about +0.25 V for 1 nm of its oxide (Maeng et al., Applied Physics Letters 96, 082905, 2010).", "limits": "There is no silicon channel, gate metal or fixed charge, and the layer was put at the interface by hand. The potentials have no explicit long-range electrostatics. PET-MAD's energies favour large dipoles more than r²SCAN's do, so it probably exaggerates differences between layers. The slab's free faces can set its gap. The melt's height is fixed by an assumed volume for each oxide, which the added thickness mostly repeats.", "note": "This is one small glass. Its step scatters from glass to glass by 0.6 to 1.2 V, depending on the layer, so only the mean of many is a prediction. A state's shares are as the DFT code divides it among the atoms, and another division would give other shares.", "zero_of_the_shifts": "The blank only adds HfO₂ to HfO₂, which should shift nothing, yet its vacuum step lies 0.26 ± 0.05 V from that of the stack with no layer, for an unknown cause. So the zero of these shifts is unsure by about that much, and those from the blank were mostly more negative than the measured ones. This layer's mean shift is negative from the blank and positive from the stack with no layer, so the calculation doesn't show which way it moves a threshold.", "threshold_shift_of_all_cells_V": {"mean": -0.15, "standard_error": 0.065, "cells": 123, "mean_from_the_stack_with_no_layer": 0.126}, "r2SCAN": {"vacuum_step_hafnia_less_silica_eV": -1.826, "slab_gap_eV": 3.022, "highest_filled_state_shares": {"O": 0.96, "Si": 0.02, "Hf": 0.0, "Ti": 0.0, "Sn": 0.02}, "lowest_empty_state_shares": {"O": 0.23, "Si": 0.01, "Hf": 0.03, "Ti": 0.72, "Sn": 0.0}, "threshold_shift_V": -0.098, "largest_force_left_eV_per_angstrom": 0.051, "dopants": {"Sn": {"effective_coordination_number": 5.27, "oxygen_bond_angstrom": 2.02, "share_of_its_oxygens_on_Si": 0.36, "share_of_its_oxygens_on_Hf": 0.55}, "Ti": {"effective_coordination_number": 3.82, "oxygen_bond_angstrom": 1.84, "share_of_its_oxygens_on_Si": 0.21, "share_of_its_oxygens_on_Hf": 0.58}}, "Si_O_Si_bridges": 43, "oxygens_on_one_Si": 10, "O_O_bonds": 0}, "structure_from_the_learned_potentials": {"cell_angstrom": [10.5, 10.5, 29.0], "elements": "O O O O O Si O Si O O O O Si O Si O Si O Si O O O O Si O Si Si Si O Si O O O Si O Si Si O Si Si O O Si O O Si O Si O O O O O O O Si Si O O O O Si O O O O O O Si O O Si O O O O Hf O Hf Hf Hf Hf O O O O O O O Hf O O O O O O Hf O Hf Hf O O O O O O Hf O O O O Hf O Hf O O O Hf O Hf O O O O Hf O O O O O Hf Hf Hf O O Hf Hf O O Hf O Hf Hf Hf O O O O Ti Ti O O Ti O O Ti O O O O Ti Sn O O O Sn O Ti", "tags": "111010001010100110011111111010010001111111010010001100111010000001000010112111222221212221211121221211112122112121212222221122122212111112112112111111111111111111111111", "positions_angstrom": [[5.645, 0.947, 10.373], [2.285, 7.572, 9.711], [2.204, 3.703, 16.827], [7.817, 4.798, 7.954], [9.582, 3.187, 19.491], [1.522, 1.25, 6.204], [5.402, 3.393, 7.698], [4.64, 0.647, 6.335], [2.692, 6.476, 16.069], [2.52, 8.545, 5.384], [4.14, 4.716, 9.744], [1.077, 5.396, 6.684], [5.779, 10.443, 9.139], [9.558, 6.74, 7.916], [8.636, 4.002, 6.798], [9.536, 1.164, 9.552], [1.583, 5.016, 12.629], [3.071, 0.876, 6.09], [10.462, 2.067, 8.557], [9.368, 10.186, 11.871], [1.953, 4.697, 14.144], [7.554, 7.029, 9.398], [1.833, 9.134, 11.727], [9.605, 5.982, 11.529], [0.196, 1.907, 11.884], [9.382, 9.723, 13.418], [1.569, 7.621, 11.166], [1.106, 8.886, 6.101], [5.825, 8.203, 19.521], [4.436, 5.568, 5.702], [0.708, 10.421, 5.641], [0.942, 2.856, 9.627], [4.964, 9.688, 5.701], [10.241, 6.297, 6.496], [1.336, 2.779, 5.598], [6.929, 8.461, 9.792], [5.269, 4.8, 10.931], [8.133, 6.172, 12.166], [2.973, 10.216, 11.238], [9.42, 1.185, 11.206], [10.456, 7.324, 11.136], [9.396, 5.188, 10.12], [2.011, 4.146, 6.23], [6.998, 8.501, 11.46], [1.316, 8.785, 7.728], [4.153, 4.334, 8.182], [2.6, 1.287, 11.321], [5.995, 3.208, 6.173], [0.04, 7.7, 5.718], [4.352, 5.691, 7.323], [10.461, 5.089, 12.539], [8.163, 2.006, 11.711], [7.597, 3.036, 6.068], [9.241, 5.176, 5.829], [3.035, 10.032, 9.59], [1.493, 2.464, 11.101], [6.784, 7.048, 12.22], [9.753, 3.099, 7.539], [5.356, 8.875, 9.534], [5.626, 4.54, 5.308], [3.855, 8.33, 7.623], [4.02, 8.399, 5.993], [4.667, 7.1, 5.257], [5.421, 1.825, 5.569], [1.115, 1.322, 7.749], [7.384, 9.876, 9.055], [2.792, 3.655, 7.584], [5.012, 0.698, 7.919], [2.661, 8.774, 8.645], [3.067, 4.83, 5.188], [4.951, 3.743, 12.145], [8.626, 5.834, 8.884], [4.356, 3.55, 15.086], [9.031, 0.35, 20.172], [2.205, 1.984, 23.81], [4.356, 3.082, 18.304], [3.851, 4.492, 19.653], [9.351, 8.092, 13.643], [7.455, 8.382, 23.383], [2.203, 5.796, 22.288], [0.454, 8.383, 23.386], [0.455, 3.132, 23.385], [7.455, 6.909, 21.995], [9.239, 5.615, 20.207], [0.454, 9.634, 21.801], [2.133, 8.328, 19.662], [0.455, 1.66, 21.996], [5.706, 7.237, 23.809], [0.455, 4.384, 21.803], [7.655, 4.532, 19.516], [9.202, 9.676, 23.756], [2.199, 5.596, 20.215], [2.196, 0.265, 20.188], [8.949, 0.983, 16.498], [9.204, 1.984, 23.809], [6.108, 1.576, 16.381], [3.955, 8.382, 23.386], [7.454, 1.659, 21.995], [2.29, 7.202, 17.875], [5.704, 5.796, 22.287], [7.066, 2.504, 19.37], [0.731, 8.696, 17.51], [7.835, 9.998, 14.083], [0.438, 6.047, 18.118], [2.204, 7.235, 23.812], [3.938, 8.442, 17.792], [5.704, 0.546, 22.285], [9.204, 7.235, 23.811], [5.766, 5.172, 20.065], [9.16, 8.443, 19.279], [3.952, 4.382, 21.804], [9.372, 7.256, 17.666], [7.454, 9.633, 21.799], [8.853, 1.646, 18.498], [3.952, 9.632, 21.802], [8.992, 8.826, 16.261], [2.202, 9.677, 23.76], [2.204, 0.547, 22.286], [0.455, 6.91, 21.996], [9.204, 0.547, 22.284], [5.704, 1.986, 23.81], [5.704, 4.428, 23.762], [5.632, 0.249, 20.159], [8.093, 3.802, 17.531], [7.454, 3.131, 23.386], [3.955, 1.66, 21.996], [3.901, 5.965, 18.342], [3.954, 6.908, 21.999], [7.452, 4.383, 21.802], [2.201, 4.426, 23.762], [7.401, 9.377, 19.802], [9.205, 5.796, 22.286], [5.583, 7.116, 17.754], [1.984, 3.152, 19.331], [5.415, 10.022, 14.87], [0.54, 9.666, 19.638], [3.831, 9.556, 19.577], [9.204, 4.425, 23.759], [0.182, 0.68, 18.359], [0.222, 10.429, 16.346], [5.705, 9.677, 23.759], [0.494, 4.585, 19.674], [7.19, 10.266, 16.085], [3.954, 3.131, 23.387], [7.147, 3.702, 14.805], [2.109, 3.81, 11.712], [5.924, 1.444, 13.224], [5.526, 6.301, 11.524], [2.972, 4.74, 15.596], [5.795, 10.039, 13.218], [1.817, 1.107, 16.495], [0.024, 10.335, 14.352], [2.541, 2.16, 17.806], [6.54, 7.526, 13.75], [5.824, 5.533, 16.472], [8.07, 7.732, 14.884], [6.624, 4.12, 10.338], [4.272, 9.89, 12.183], [2.19, 6.44, 12.105], [3.857, 0.612, 18.212], [7.436, 4.84, 16.224], [5.616, 1.531, 18.451], [6.62, 8.318, 16.435], [7.218, 0.082, 18.165], [7.611, 6.309, 18.229], [6.319, 2.442, 11.419], [8.683, 6.249, 15.777], [5.755, 2.58, 14.794]]}, "structure_after_r2SCAN": {"cell_angstrom": [10.5, 10.5, 29.0], "elements": "O O O O O Si O Si O O O O Si O Si O Si O Si O O O O Si O Si Si Si O Si O O O Si O Si Si O Si Si O O Si O O Si O Si O O O O O O O Si Si O O O O Si O O O O O O Si O O Si O O O O Hf O Hf Hf Hf Hf O O O O O O O Hf O O O O O O Hf O Hf Hf O O O O O O Hf O O O O Hf O Hf O O O Hf O Hf O O O O Hf O O O O O Hf Hf Hf O O Hf Hf O O Hf O Hf Hf Hf O O O O Ti Ti O O Ti O O Ti O O O O Ti Sn O O O Sn O Ti", "tags": "111010001010100110011111111010010001111111010010001100111010000001000010112111222221212221211121221211112122112121212222221122122212111112112112111111111111111111111111", "positions_angstrom": [[5.728, 0.94, 10.374], [2.268, 7.608, 9.725], [2.031, 3.955, 16.817], [7.817, 4.798, 7.954], [9.067, 3.309, 19.102], [1.522, 1.25, 6.204], [5.402, 3.393, 7.698], [4.64, 0.647, 6.335], [2.306, 6.663, 16.196], [2.52, 8.545, 5.384], [4.08, 4.702, 9.742], [1.077, 5.396, 6.684], [5.803, 10.449, 9.121], [9.558, 6.74, 7.916], [8.636, 4.002, 6.798], [9.522, 1.19, 9.573], [1.582, 5.144, 12.664], [3.071, 0.876, 6.09], [10.462, 2.067, 8.557], [9.188, 10.273, 11.917], [2.119, 4.971, 14.149], [7.531, 7.021, 9.368], [1.706, 9.25, 11.655], [9.57, 6.033, 11.554], [0.205, 1.887, 11.895], [9.151, 9.784, 13.45], [1.497, 7.707, 11.146], [1.106, 8.886, 6.101], [5.26, 8.256, 19.502], [4.436, 5.568, 5.702], [0.708, 10.421, 5.641], [0.909, 2.895, 9.632], [4.964, 9.688, 5.701], [10.241, 6.297, 6.496], [1.336, 2.779, 5.598], [6.914, 8.458, 9.749], [5.211, 4.8, 10.916], [8.079, 6.201, 12.174], [2.878, 10.292, 11.161], [9.383, 1.254, 11.225], [10.385, 7.39, 11.131], [9.376, 5.216, 10.153], [2.011, 4.146, 6.23], [6.974, 8.498, 11.419], [1.316, 8.785, 7.728], [4.153, 4.334, 8.182], [2.608, 1.38, 11.265], [5.995, 3.208, 6.173], [0.04, 7.7, 5.718], [4.352, 5.691, 7.323], [10.45, 5.212, 12.616], [8.189, 2.178, 11.72], [7.597, 3.036, 6.068], [9.241, 5.176, 5.829], [2.991, 10.082, 9.534], [1.463, 2.533, 11.111], [6.712, 7.056, 12.165], [9.753, 3.099, 7.539], [5.343, 8.895, 9.522], [5.626, 4.54, 5.308], [3.855, 8.33, 7.623], [4.02, 8.399, 5.993], [4.667, 7.1, 5.257], [5.421, 1.825, 5.569], [1.115, 1.322, 7.749], [7.389, 9.855, 8.998], [2.792, 3.655, 7.584], [5.012, 0.698, 7.919], [2.661, 8.774, 8.645], [3.067, 4.83, 5.188], [4.911, 3.755, 12.139], [8.626, 5.834, 8.884], [3.962, 3.344, 15.126], [8.482, 0.352, 20.244], [1.627, 1.977, 23.866], [3.985, 3.196, 18.411], [3.317, 4.563, 19.718], [9.193, 8.146, 13.67], [6.877, 8.375, 23.439], [1.626, 5.789, 22.344], [-0.123, 8.376, 23.442], [-0.123, 3.125, 23.441], [6.877, 6.902, 22.051], [8.631, 5.586, 20.234], [-0.124, 9.627, 21.857], [1.621, 8.35, 19.765], [-0.122, 1.654, 22.051], [5.128, 7.23, 23.865], [-0.123, 4.376, 21.858], [7.023, 4.557, 19.505], [8.625, 9.669, 23.812], [1.616, 5.637, 20.25], [1.625, 0.289, 20.242], [8.504, 0.984, 16.55], [8.626, 1.977, 23.865], [5.704, 1.564, 16.412], [3.378, 8.375, 23.442], [6.876, 1.652, 22.051], [1.715, 7.211, 18.005], [5.126, 5.788, 22.343], [6.625, 2.488, 19.46], [0.222, 8.712, 17.605], [7.578, 9.96, 14.091], [-0.137, 6.079, 18.168], [1.626, 7.228, 23.867], [3.331, 8.582, 17.844], [5.126, 0.539, 22.34], [8.627, 7.228, 23.866], [5.214, 5.197, 20.18], [8.575, 8.439, 19.324], [3.375, 4.375, 21.86], [8.776, 7.26, 17.709], [6.876, 9.626, 21.855], [8.367, 1.567, 18.552], [3.375, 9.625, 21.858], [8.551, 8.828, 16.303], [1.624, 9.67, 23.815], [1.626, 0.54, 22.342], [-0.123, 6.903, 22.052], [8.627, 0.54, 22.34], [5.126, 1.979, 23.866], [5.126, 4.42, 23.817], [5.098, 0.29, 20.2], [7.058, 3.915, 17.505], [6.876, 3.124, 23.442], [3.377, 1.653, 22.052], [3.404, 6.084, 18.487], [3.376, 6.901, 22.055], [6.874, 4.376, 21.858], [1.624, 4.42, 23.818], [6.832, 9.387, 19.856], [8.627, 5.789, 22.342], [4.939, 7.306, 17.686], [1.469, 3.245, 19.264], [5.114, 10.115, 14.755], [0.002, 9.62, 19.717], [3.274, 9.668, 19.615], [8.626, 4.418, 23.814], [-0.351, 0.614, 18.449], [-0.196, 10.481, 16.449], [5.127, 9.67, 23.814], [-0.082, 4.624, 19.705], [6.771, 10.271, 16.09], [3.377, 3.124, 23.442], [6.622, 3.868, 14.818], [2.023, 3.881, 11.771], [5.839, 1.465, 13.161], [5.466, 6.311, 11.466], [2.98, 5.027, 15.718], [5.635, 10.099, 13.135], [1.27, 1.304, 16.592], [-0.292, 10.422, 14.453], [2.154, 2.378, 17.746], [6.366, 7.513, 13.69], [4.948, 5.69, 16.299], [7.846, 7.779, 14.817], [6.57, 4.134, 10.316], [4.174, 9.905, 12.072], [2.152, 6.554, 12.081], [3.362, 0.756, 18.26], [6.69, 5.028, 16.209], [5.167, 1.588, 18.459], [6.12, 8.395, 16.446], [6.714, 0.075, 18.193], [6.943, 6.359, 18.176], [6.315, 2.478, 11.418], [8.162, 6.277, 15.829], [5.398, 2.536, 14.776]]}, "run_times": ["melt and quench of 2 cells with the learned potential PET-MAD, 64 runs (168 atoms): 2,200 to 5,316 s each on 4 vCPUs (AMD EPYC, Intel Xeon).", "r²SCAN relaxation, 128 runs (168 atoms): 105 to 1,274 s each on 16 vCPUs (AMD EPYC, Intel Xeon).", "HSE06 single point, 4 runs (168 atoms): 670 to 1,073 s each on 16 vCPUs (AMD EPYC, Intel Xeon)."]}